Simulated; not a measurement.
{"formula": "PuNBr", "space_group": "P4/nmm", "property": "magnetic ground state among collinear orders", "method": {"name": "r²SCAN+rVV10", "program": "dft", "known_error": "On compounds of Ce, Yb and the actinides in our tests, it told rightly whether a magnet has a net moment or is an antiferromagnet in 29 of 41, and gave moments to 30 of 43 that have no magnetic order."}, "notes": ["The moments are spins alone, and a site's is that within a sphere whose radius is about 0.4 of its atom's shortest bond.", "The values with spin–orbit coupling rest on a further run, with no atom moved and the spins started along c. All the others leave it out. A small change in an actinide's spin doesn't show that the coupling matters little.", "A partly filled 5f shell has several states in r²SCAN, and a calculation can end in one that is up to 0.1 eV per atom above the lowest, with another gap and another ranking of the magnetic orders.", "The moments on plutonium are the spins alone, without the orbital moment, which opposes the spin and is usually as large or larger. The real moments on plutonium, and their order, may be quite different, or they may vanish.", "r²SCAN puts the filled 5f levels of plutonium too high and the empty ones too low, so the real gap may be much wider than r²SCAN's, as it was by 1.5 to 2 eV in our tests of three dioxides.", "The ground state's two gaps alone don't show whether spin–orbit coupling has inverted the bands."], "caution": "Some of these results are doubtful; see the notes after them.", "structure": {"origin_choice": 2, "cell": {"a": 3.886, "c": 7.967}, "sites": [["Pu", "2c", 0.25, 0.25, 0.1424], ["N", "2a", 0.75, 0.25, 0], ["Br", "2c", 0.25, 0.25, 0.6537]], "relaxed_in": "r²SCAN+rVV10", "starting_structure": "a calculated one from the Alexandria database"}, "values": {"magnetic_order": "ferromagnetic", "kind_of_order_is_decided_in_this_method": true, "net_moment_μB_per_formula_unit": 4.0, "magnetisation_T": 0.77, "site_moments_μB": {"Pu": 3.71, "N": [-0.23, -0.28], "Br": -0.03}, "with_spin_orbit": {"sizes_of_spin_moments_μB": {"Pu": 3.51, "N": 0.21}, "net_spin_moment_μB_per_formula_unit": 3.84}, "without_it_on_the_same_k_points": {"sizes_of_spin_moments_μB": {"Pu": 3.71, "N": 0.25}, "net_spin_moment_μB_per_formula_unit": 4.0}, "list_of_orders_from_another_structure_or_filling": [{"order": "parallel spins", "energy_meV_per_magnetic_atom": 0}, {"order": "spins opposed in none of the Pu–Pu pairs at 3.54 Å, none at 3.87 Å and all at 6.37 Å", "energy_meV_per_magnetic_atom": 2.0}, {"order": "spins opposed in 1/4 of the Pu–Pu pairs at 3.54 Å, half at 3.87 Å and 1/4 at 6.37 Å", "energy_meV_per_magnetic_atom": 6.0}, {"order": "spins opposed in half of the Pu–Pu pairs at 3.54 Å, half at 3.87 Å and half at 6.37 Å", "energy_meV_per_magnetic_atom": 72}, {"order": "spins opposed in all of the Pu–Pu pairs at 3.54 Å, none at 3.87 Å and none at 6.37 Å", "energy_meV_per_magnetic_atom": 371}]}, "ground_state": {"method": "r²SCAN+rVV10", "program": "dft", "energy_above_hull_meV_per_atom": 0}, "notes_on_the_results": {"notes": ["By their coarse meshes of k-points, the list's energies can be several meV off.", "The runs in the list of orders had another structure, spin state or filling of the orbitals than the ground state, so their energies don't measure the coupling of its spins.", "This is the lowest state found from 12 collinear starts. The list's distances and energies, per Pu, are from rougher runs with fewer k-points, on the structure to which parallel spins first relaxed. With the two compared states relaxed and with the full k-points, the best other state of short period lies 66 meV per Pu higher. An order that turns over less often, as with two layers up and two down, or unevenly, as with one spin in four, lies closer to parallel spins, at +62 meV per Pu with the full k-points, but isn't counted as the best other state. The list leaves out further states, from +211 up.", "Parallel spins gain 64 meV per Pu by a distortion that changes the crystal's symmetry, to which an opposed order led. Much of that gain may come from another filling of the f orbitals, and not from the atoms' moves.", "A distortion to a lower symmetry strains the crystal by up to 0.5% and shifts atoms by up to 0.02 Å, which is averaged out in the structure that is given.", "Another order, which lay 2.0 meV per Pu above parallel spins in the rougher runs, has no final run on this state's structure. So their lead may be smaller."]}}